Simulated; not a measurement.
{"formula": "TiSe2", "space_group": "R-3m", "property": "relaxed structure and formation energy", "method": {"name": "r²SCAN+rVV10", "program": "dft", "known_error": "On layered crystals in our tests, it missed measured formation enthalpies by 0.08 eV per atom and volumes by 1.9% on average. Its competing phases and elements may have used one too. Put on one zero, their energies agreed within 0.13 meV per atom in nine of ten, but about one magnetic run in fifty ended in another state."}, "notes": ["A learned potential took the relaxation's first steps, and DFT finished it. No distortion of lower symmetry was looked for, except any that an order of spins or orbitals brings, so the crystal may be unstable against one.", "The hull is built from a list of measured and predicted phases of these elements, in the same method. Most of those were relaxed by a learned potential and then loosely by DFT, which in a few left the potential's cell as it was.", "In our tests the cohesive energies of 22 transition metals missed by 0.4 eV per atom on average, and a compound carries its elements' errors in proportion.", "The states at the Fermi level are averaged over about 0.1 eV.", "The formation energy is relative to ω-Ti (lower in r²SCAN+rVV10 than its usual form) and trigonal Se."], "caution": "Some of these results are doubtful; see the notes after them.", "structure": {"cell": {"a": 3.541, "c": 20.071}, "sites": [["Ti", "3a", 0, 0, 0], ["Se", "6c", 0, 0, 0.4091]], "relaxed_in": "r²SCAN+rVV10", "before_relaxation": {"source": "a calculated one from the Alexandria database", "space_group": "R-3m", "cell": {"a": 3.541, "c": 21.625}, "sites": [["Ti", "3a", 0, 0, 0], ["Se", "6c", 0, 0, 0.405]]}}, "values": {"formation_energy_eV_per_atom": -1.274, "energy_above_hull_meV_per_atom": 30, "cohesive_energy_eV_per_atom": 4.71, "band_gap_eV": 0.0, "states_at_fermi_level_per_eV_per_atom": 0.18, "unenhanced_sommerfeld_coefficient_mJ_per_K2_per_mol_of_atoms": 0.44, "density_g_per_cm3": 4.7, "volume_Å3_per_atom": 24.22, "magnetic_order": "none", "dimensions_of_bonding": 2, "is_polar": false, "nearest_neighbours_Å": {"Ti–Se": 2.55}, "neighbours": {"Ti": "6 Se at 2.55 Å [TiSe₆ octahedron]", "Se": "3 Ti at 2.55 Å"}, "shortest_distances_of_other_pairs_Å": {"Ti–Ti": 3.54}, "lowest_mixture_of_other_formulas": [{"formula": "Ti13Se24", "space_group": "P-1", "share_of_atoms": 0.822, "formation_energy_eV_per_atom": -1.328, "structure_is_by_analogy": true}, {"formula": "TiSe3", "space_group": "P2_1/m", "share_of_atoms": 0.178, "formation_energy_eV_per_atom": -0.967, "structure_is_by_analogy": true}], "energy_above_that_mixture_meV_per_atom": -10}, "measured": ["Measured on TiSe2 (1T, normal state (1x1x1), P-3m1): band gap 0.08 eV (300 K, ARPES).", "Measured on TiSe2 (P-3m1): band gap 0.07 eV.", "Measured on TiSe2 (1T, normal (undistorted) phase, P-3m1): band gap 0.08 eV (single crystal, ARPES).", "Measured on TiSe2 (P-3m1): cohesive energy 4.49 eV per atom (heats of formation).", "Measured on TiSe2 (hexagonal, P-3m1): density 5.26 g/cm³.", "Measured on TiSe2 (P-3m1): volume 21.80 Å³/atom (diffraction).", "Measured on TiSe2 (P-3m1): volume 21.60 Å³/atom (diffraction)."], "notes_on_the_results": {"notes": ["In a separate calculation of its elastic constants at 0 K, a strain lowered the structure's energy, so it came out mechanically unstable. These values are for it undistorted.", "The strongest bonds, judged by their lengths, form layers, and the shortest contact between those is Se–Se at 3.65 Å.", "The crystal lies 30 meV per atom above another structure of this formula, in space group P-3m1. That structure has a formation energy of −1.305 eV per atom and 22.1 Å³ per atom, and is listed with 9 atoms in its primitive cell. On its own mesh of k-points, that structure's gap is zero in r²SCAN+rVV10.", "No lower state came from starting with parallel spins.", "It has no gap, as the valence and conduction bands overlap, by at least 0.36 eV."]}, "run_times": {"relaxation_and_ground_state": ["The learned potential PET-MAD, first guess at the structure, which DFT may not use (3 atoms): 13 s on 4 vCPUs (Intel Xeon).", "r²SCAN+rVV10 single point, 4 runs (3 atoms): from 5 s to 8 s (both of those: 500 k-points, spin-polarised, light settings) on 4 vCPUs (AMD EPYC), summing to 26 s.", "r²SCAN+rVV10 relaxation (3 atoms, 578 k-points, 6 steps): 13 s on 4 vCPUs (AMD EPYC).", "r²SCAN+rVV10 relaxation (3 atoms, 3,200 k-points, 5 steps): 8 s on 16 vCPUs (AMD EPYC).", "r²SCAN+rVV10 single point with band energies, 2 runs (3 atoms, 722 k-points): 7 s (bands at 8 k-points) and 10 s (bands at 319 k-points) on 4 vCPUs (AMD EPYC).", "r²SCAN+rVV10 single point with band energies (3 atoms, 722 k-points, bands at 1,008 k-points): 11 s on 16 vCPUs (AMD EPYC).", "Together these used 9.7 vCPU-minutes."]}}